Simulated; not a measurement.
{"formula": "CsIF4", "space_group": "I4/mcm", "property": "spin–orbit splittings at the band edges", "method": {"name": "r²SCAN with spin–orbit coupling", "program": "dft", "known_error": "In our tests on 11 semiconductors with no atom heavier than tellurium, r²SCAN's split-off energies were typically 5% under the measured ones (in Carrier and Wei, arXiv:cond-mat/0403409), while its gaps are usually too narrow, and its spin splittings have had only one test against measurement (Sakano et al., arXiv:1205.3005)."}, "notes": ["The bands, and so the gap, were made self-consistent with spin–orbit coupling, with no atom moved.", "The crystal has an inversion, which with time reversal keeps every level twofold, so no band's spins are split.", "Coordinates of k are in the reciprocal axes of the conventional cell.", "The remaining notes are on the crystal's structure and ground state.", "The gap of a halide in r²SCAN is typically 25 to 35% too narrow, by our tests."], "values": {"r²SCAN_gap_without_the_coupling_eV": 3.61, "r²SCAN_gap_with_the_coupling_eV": 3.56, "valence_top_at": "Γ", "conduction_bottom_at": "zone-boundary point k = (0, 0, 1)", "valence_spin_splitting_meV": 0, "valence_spin_splitting_coefficient_α_eV_Å": 0, "conduction_spin_splitting_meV": 0, "conduction_spin_splitting_coefficient_α_eV_Å": 0}, "structure": {"cell": {"a": 6.83, "c": 12.318}, "sites": [["Cs", "4a", 0, 0, 0.25], ["I", "4d", 0, 0.5, 0], ["F", "16l", 0.1487, 0.6487, 0.1175]], "relaxed_in": "r²SCAN", "starting_structure": "a calculated one, made by putting other elements into a structure from the Materials Project or the Crystallography Open Database and relaxing it with the learned potential PET-OMat"}, "ground_state": {"method": "r²SCAN", "program": "dft", "energy_above_hull_meV_per_atom": 0, "magnetic_order": "none"}, "notes_on_the_results": {"notes": ["Without the coupling, the conduction edge at the zone-boundary point k = (0, 0, 1) has three levels within 597 meV. With it, the second pair of levels there lies 591 meV higher than the first, and the third 753 meV higher. The closest fit to one threefold level has a split-off energy of 326 meV. That doesn't count as a value, since levels so far apart may be unrelated, and fit by chance.", "Without the coupling, the valence edge isn't a threefold level that lies clear of the other bands, so it gets no split-off energy."]}, "run_times": {"this_property": ["r²SCAN+SOC single point with band energies (12 atoms, 32 k-points, with a search for the band edges over many further k-points): 14 s on 16 vCPUs (AMD EPYC)."]}}